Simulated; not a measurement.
{"formula": "Ge3N4", "space_group": "Fd-3m", "property": "the gap's shift by zero-point motion and by warming, and its slope", "method": {"name": "the gap with temperature, starting from the crystal as relaxed in r²SCAN", "program": "VASP 6.6.1; our DFT code; the learned potential PET-OMAD; the learned potential PET-MAD", "settings": {"functional": "r2SCAN"}, "run_in": "r²SCAN", "by_quantity": ["band gap: r²SCAN's gap plus its shift to 300 K, by r²SCAN's harmonic phonons, and in part a learned potential's expansion of a structure that it relaxed and DFT didn't", "slope of the gap with temperature, zero-point shift of the gap: r²SCAN's harmonic phonons, and in part a learned potential's expansion of a structure that it relaxed and DFT didn't"], "in_general": "Second-order perturbation theory (Allen, Heine and Cardona, non-adiabatic) shifts the ground state's band edges by PBEsol's or r²SCAN's harmonic phonons, corrected for long polar waves. Thermal expansion comes from a learned potential, which relaxes the crystal itself, and its effect from the ground state's method. Anharmonicity, spin–orbit coupling and excitons are omitted. PBE's zero-point shifts mostly lie within 25% of measured ones (Miglio and others, 2020), and slopes are usually too gentle. A run that names no functional takes r²SCAN where the tool allows that for the crystal, and otherwise PBEsol. In our tests on 15 crystals, r²SCAN's zero-point shifts were 40% over measured ones at the median. PBEsol's shifts are ABINIT's or Quantum ESPRESSO 7.5's, with our own pseudopotentials. r²SCAN's are VASP's, from displaced supercells. Our scripts join the sums and work out α, the expansion, supercells' force constants and, outside ABINIT, the longest waves."}, "structure": {"origin_choice": 2, "cell": {"a": 8.215}, "sites": [["Ge", "8a", 0.125, 0.125, 0.125], ["Ge", "16d", 0.5, 0.5, 0.5], ["N", "32e", 0.2581, 0.2581, 0.2581]], "relaxed_in": "r²SCAN", "starting_structure": "a calculated one from the Materials Project"}, "values": {"zero-point_shift_of_the_gap_with_r²SCAN's_phonons_in_meV": -278, "shift_of_the_gap_at_300_K_from_the_static_crystal's_with_r²SCAN's_phonons_in_meV": -342, "change_of_the_gap_with_temperature_near_300_K_with_r²SCAN's_phonons_in_meV/K": -0.508, "change_of_the_gap_with_temperature_near_300_K_at_a_fixed_lattice_with_r²SCAN's_phonons_in_meV/K": -0.301, "zero-point_shift_of_the_gap_at_a_fixed_lattice_with_r²SCAN's_phonons_in_meV": -248, "shift_of_the_gap_at_300_K_at_a_fixed_lattice_with_r²SCAN's_phonons_in_meV": -294, "band_gap_at_300_K_with_r²SCAN's_phonons_in_eV": 2.34, "Fröhlich_coupling_α_of_the_more_strongly_coupled_carrier_with_r²SCAN's_phonons": 1.2}, "notes_on_the_results": {"notes": ["The gap with temperature, by the non-adiabatic theory of Allen, Heine and Cardona in VASP, with r²SCAN's electrons and harmonic phonons in the ground state's own cell. Between the ground state's band edges this calculation has a gap of 2.66 eV.", "At a fixed lattice, zero-point motion moves the valence edge (at a point near k = (0.56, 0.56, 0)) by +151 meV and the conduction edge (at Γ) by −97, and so the gap by −248. At 300 K these are +179, −115 and −294 meV.", "For comparison, the long-range field of polar phonons alone would bind a hole by 118 meV (α = 1.2, with ⟨√m⟩² = 1.3 electron masses), and an electron by 66 meV (α = 0.69, with ⟨√m⟩² = 0.41 electron masses). That is Fröhlich's αħω, with ε∞ = 6.3, ε₀ = 14.6 and a mean polar phonon of 96 meV. The Born charges and ε∞ are by perturbation theory in our DFT code, with r²SCAN.", "The phonons' mean energy is 58 meV. The atoms' root mean square displacements along one axis at 0 and 300 K are, in pm: N 4.7 and 5.5; Ge 3.2 and 4.9.", "The thermal expansion is by the quasi-harmonic approximation to first order, in the learned potential PET-OMAD, on a structure that the potential relaxed and DFT didn't. Put on the ground state's own cell, it changes the volume by +0.81% at 0 K and +1.03% at 300 K. In r²SCAN that moves the gap by −30 and −48 meV, with a slope of −0.207 meV/K near 300 K. A second learned potential, PET-MAD, gives its own expansion, likewise of a structure that it relaxed, by which the gap in r²SCAN moves by −31 and −56 meV, with a slope of −0.223 meV/K. Such potentials' expansions are typically 10 to 20% off measurement.", "In all, the gap lies −278 meV from the static crystal's at 0 K, and −342 meV at 300 K. Near 300 K it changes by −0.508 meV/K: −0.301 by vibrations and −0.207 by expansion. With r²SCAN's static gap of 2.68 eV, that leaves 2.34 eV at 300 K.", "The phonons were calculated in one supercell, of 112 atoms and with one wave vector for its electrons, and interpolated to a mesh of 14×14×14, with a correction for longer polar waves. Halving that mesh moves the shifts at 0 and 300 K by 13 and 12 meV, and the slope by 0.01 meV/K. Another valley lies close to the valence edge, and may shift differently. The sum's broadening, of 20 meV, makes the polar phonons' part of the slope a tenth or two too steep."], "on_the_method": {"caveats": ["A second learned potential, PET-MAD, gives its own expansion, likewise of a structure that it relaxed, by which the gap in r²SCAN moves by −31 and −56 meV, with a slope of −0.223 meV/K. Such potentials' expansions are typically 10 to 20% off measurement."]}}, "run_times": {"this_calculation": ["Our DFT code, r²SCAN single point, 8 runs (14 atoms): from 5 s to 9 s (both of those: 7×7×7 k-mesh) on 4 vCPUs, summing to 52 s.", "Our DFT code, r²SCAN DFPT permittivity and Born charges with their ground state (14 atoms, 5×5×5 k-mesh, 8×8×8 k-mesh for the field's response in a reduced basis): 3.0 min on 16 vCPUs (Intel Xeon).", "The learned potential PET-OMAD, relaxation, and quasi-harmonic phonons in supercells (14-atom unit cell): 84 s on 4 vCPUs (AMD EPYC).", "Our DFT code, r²SCAN single point with band energies, 10 runs (14 atoms, 4×4×4 k-mesh): from 2 s (bands at 1 k-point) to 7 s (bands at 24 k-points) on 4 vCPUs, summing to 45 s.", "The learned potential PET-MAD, relaxation, and quasi-harmonic phonons in supercells (14-atom unit cell): 82 s on 4 vCPUs (AMD EPYC)."]}}